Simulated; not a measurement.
{"formula": "Ba2FeSnO6", "space_group": "Fm-3m", "property": "orbital make-up of the electronic states", "method": {"name": "r²SCAN+U (U = 2.5 eV on Fe), with Löwdin's projections of the states", "program": "our DFT code", "known_error": "In our tests on eleven compounds of Cr to Ni, VASP's U, which acts on other orbitals than our DFT code's, gave the d states 1 to 9 points more of the valence edge, in one made the lowest empty state another band's, and moved the d states' centre up by up to 0.4 eV and the anion's p down by up to 0.6 in the five where those were compared, while another choice of orbitals often changes a share by 10 to 60% of itself."}, "notes": ["Our DFT code projects the states on free atoms' orbitals, made orthogonal by Löwdin's method, and our own script averages over energy, so counts and shares are approximate.", "A shell's centre is the mean energy of the middle 80% of its filled states, over all its element's atoms, and its marks are the means around their 10% and 90% points. Its count includes its share of the bonds, so a formally empty shell has one too.", "What a shell has below the lowest energy that is counted, as in the 2s bands of N, O and F, is left out, so its count can be short.", "Energies are from the Fermi level, and states are counted down to −12 eV, or −17 for Ba 5p and Sn 5s. A shell may have gaps between its marks, so its centre is a mean and needn't be a level. Weight in a distant band can pull a mark far out, and the centre too.", "The U lowers the filled states of the shell that it acts on and raises the empty ones, so these figures depend on its size.", "Densities of states are of both spins, and are converged to about 5%, except beside narrow peaks and in dips. Those at the Fermi level are averaged over about 0.1 eV, so beside a steep edge they take in its tail.", "The rest of the states lies in shells that aren't named, such as most elements' outer s, or in no orbital, as between the atoms. Most metals' empty p shells aren't projected on, so their neighbours' counts and shares take in part of that weight.", "The empty d shell of Ba is projected on for the shares, and not for the counts.", "The d shell of Ba is wide enough to take in part of the neighbours' states, so its weight at the Fermi level can be too high.", "These states are calculated without spin–orbit coupling, which would split Ba 5p and Sn 5p.", "The remaining notes are on the crystal's structure and ground state.", "r²SCAN+U can choose the wrong magnetic order, or give one to a crystal that really has none."], "caution": "The crystal's structure or ground state is in some doubt; see the notes after the results.", "values": {"filled_shells": {"Ba 5p": {"electrons_per_atom": 5.9, "centre_eV": -10.23, "lower_mark_eV": -10.6, "upper_mark_eV": -8.7}, "Fe 3d": {"electrons_per_atom": 5.6, "centre_eV": -5.79, "lower_mark_eV": -6.9, "upper_mark_eV": -2.1}, "Sn 5s": {"electrons_per_atom": 0.6, "centre_eV": -6.89, "lower_mark_eV": -7.7, "upper_mark_eV": -3.8}, "Sn 5p": {"electrons_per_atom": 0.9, "centre_eV": -4.12, "lower_mark_eV": -7.3, "upper_mark_eV": -1.4}, "O 2p": {"electrons_per_atom": 5.2, "centre_eV": -2.03, "lower_mark_eV": -5.3, "upper_mark_eV": -0.6}}, "states_at_the_fermi_level_per_eV_per_atom": 0.2, "mean_states_per_eV_per_atom_in_ranges_from_the_fermi_level": {"−1.5 to 0 eV": 0.91, "−0.3 to 0 eV": 0.21, "0 to 0.3 eV": 0.19, "0 to 1.5 eV": 0.066}, "shares_at_the_fermi_level_percent": {"O 2p": 80, "Fe 3d": 14, "Sn 5p": 2, "the rest": 4}, "states_at_the_fermi_level_per_eV_per_atom_of_its_element": {"Ba 5d": 0.003, "Fe 3d": 0.29, "Sn 5s": 0.002, "Sn 5p": 0.03, "O 2p": 0.27}}, "structure": {"cell": {"a": 8.105}, "sites": [["Ba", "8c", 0.25, 0.25, 0.25], ["Fe", "4a", 0, 0, 0], ["Sn", "4b", 0.5, 0.5, 0.5], ["O", "24e", 0.2445, 0, 0]], "relaxed_in": "r²SCAN+U (U = 2.5 eV on Fe)", "starting_structure": "a calculated one from the Alexandria database"}, "ground_state": {"method": "r²SCAN+U", "program": "our DFT code", "energy_above_hull_meV_per_atom": 57, "magnetic_order": "ferromagnetic"}, "notes_on_the_results": {"notes": ["Within 1.5 eV of the Fermi level the density of states, per eV and atom and averaged over about 0.1 eV, is highest (1.30) at −1.20 eV. It stays above half of that from −1.98 to −0.43 eV, which reaches beyond those 1.5 eV. Within 1.5 eV of the Fermi level it is lowest (0.000) at +1.25 eV.", "The remaining notes are on the crystal's structure and ground state.", "The Fe ions lie on a symmetry axis and, by a rough count from the net moment, may have their d level partly filled. Uniform strains that split it led to no clearly lower state, but no run started from a Jahn–Teller distortion that alternates from ion to ion. So r²SCAN+U could have missed a gap that needs such a distortion, or an order of the orbitals or charges.", "The electrons with a U may settle in several states, and this is the lowest that a search found in this cell.", "The crystal comes out as a metal with its U, which suits insulators: a U favours moments, and an order of charges or orbitals that would open a gap can be missed."]}, "run_times": {"this_property": ["Our DFT code, r²SCAN+U single point with density of states, 2 runs (10 atoms, 8×8×8 k-mesh, 14×14×14 k-mesh for the density of states, spin-polarised): 17 to 21 s each on 16 vCPUs (AMD EPYC).", "Of these, the runs added for the analysis of the shells (methods run: r²SCAN+U) used 4.5 vCPU-minutes.", "Of these, the runs added for the analysis of the Fermi level (methods run: r²SCAN+U) used 5.6 vCPU-minutes.", "A calculation may also rest on runs that weren't added for it."]}}